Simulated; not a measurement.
{"formula": "LuCoC2", "space_group": "Amm2", "property": "relaxed structure and ground state", "method": {"name": "B3LYP", "program": "dft", "in_general": "The crystal is relaxed with density functional theory in a plane-wave PAW code, using B3LYP, a hybrid functional that was fitted to molecules, with a fifth of exact exchange, with spin. DFT starts from a learned potential's guess (PET-MAD or PET-OMat) where that lies near the starting structure, and from the starting structure too where the guess goes far. A few collinear magnetic orders are tried wherever a moment survives, and the relaxation keeps the starting symmetry unless such an order lowers it. All this is at 0 K, for perfectly ordered crystals, without zero-point energy, spin–orbit coupling, a Hubbard U or long-range dispersion forces. Here r²SCAN relaxes each crystal first and searches its magnetic orders. B3LYP then relaxes it again on a coarser k-mesh, and its energy is corrected to the usual mesh by the change that r²SCAN shows between the two. In HSE06, where we tested it, that leaves an error of about 2 meV per atom in an insulator, and up to 20 in a metal. Where both functionals give a crystal no moments and a gap of over 0.15 eV, and r²SCAN shows that the coarser mesh displaces its structure, that is corrected in the same way.", "caveats": ["The hcp Co that was compared keeps the crystal's symmetry. In our tests in HSE06, a state of its d orbitals with lower symmetry lay up to 0.11 eV per atom below that, though still above fcc Co."]}, "notes": ["B3LYP began from r²SCAN's result, and ran on a coarser k-mesh. Its energy is corrected to the usual mesh by the change that r²SCAN shows between the two, which in a metal leaves it uncertain by 5 to 20 meV per atom.", "The hcp Co that was compared keeps the crystal's symmetry. In our tests in HSE06, a state of its d orbitals with lower symmetry lay up to 0.11 eV per atom below that, though still above fcc Co."], "structure": {"cell": {"a": 3.471, "b": 4.448, "c": 6.055}, "sites": [["Lu", "2a", 0, 0, 0], ["Co", "2b", 0.5, 0, 0.3808], ["C", "4e", 0.5, 0.1527, 0.6836]], "relaxed_in": "B3LYP", "starting_structure": "a calculated one from the Materials Project", "before_relaxation": {"space_group": "Amm2", "cell": {"a": 3.413, "b": 4.445, "c": 5.909}, "sites": [["Lu", "2a", 0, 0, 0], ["Co", "2b", 0.5, 0, 0.3832], ["C", "4e", 0.5, 0.1548, 0.6931]]}}, "values": {"volume_Å3_per_atom": 11.68, "density_g_per_cm3": 9.16, "formation_energy_eV_per_atom": -0.237, "band_gap_eV": 0.0, "magnetic_order": "none"}, "notes_on_the_results": {"notes": ["Relaxed LuCoC₂: space group Amm2, 4 atoms in the primitive cell, 11.68 Å³ per atom, 9.16 g/cm³", "Neighbours: Lu has 8 C (4 at 2.58 and 4 at 2.67 Å) and 6 Co (2 at 2.89 and 4 at 2.91 Å). Co has 4 C (2 at 1.95 and 2 at 1.96 Å) and 6 Lu (2 at 2.89 and 4 at 2.91 Å). C has 1 C at 1.36 Å, 2 Co at 1.95 and 1.96 Å and 4 Lu (2 at 2.58 and 2 at 2.67 Å). The shortest Lu–Lu distance is 3.47 Å and Co–Co 3.47 Å.", "Formation energy: −0.237 eV per atom, from hcp Lu (space group P6_3/mmc, ferromagnetic in the lowest state that our search found in B3LYP, unlike the real metal), ferromagnetic fcc Co (space group Fm-3m; B3LYP puts this form 191 meV per atom lower than hcp Co) and graphite (space group P6_3/mmc).", "Magnetism: no moments. No lower state with moments came from a search in r²SCAN, or from a start with high spins in B3LYP.", "r²SCAN had relaxed the crystal to 11.27 Å³ per atom.", "Band gap (B3LYP): none, so it is a metal."]}, "run_times": {"this_calculation": ["r²SCAN single point, 13 runs: from 6 s (4 atoms, 192 k-points, spin-polarised) to 27 s (4 atoms, 4,500 k-points) on 4 vCPUs (AMD EPYC), summing to 2.7 min.", "r²SCAN relaxation (4 atoms, 900 k-points, 5 steps): 14 s on 4 vCPUs (AMD EPYC).", "r²SCAN relaxation (4 atoms, 4,500 k-points, 5 steps): 13 s on 16 vCPUs (AMD EPYC).", "B3LYP single point, 3 runs (4 atoms, 9×9×9 k-mesh): from 87 s to 8.4 min (spin-polarised) on 16 vCPUs (Intel Xeon), summing to 13 min.", "B3LYP relaxation (4 atoms, 9×9×9 k-mesh, 8 steps): 6.6 min on 16 vCPUs (Intel Xeon).", "Together these used 5.5 vCPU-hours."]}}